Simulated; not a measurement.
{"formula": "Y3Mg", "space_group": "P4/mmm", "property": "orbital make-up of the electronic states", "method": {"name": "r²SCAN, with Löwdin's projections of the states", "program": "our DFT code", "known_error": "In our tests on 61 crystals, our DFT code and VASP agreed within 0.05 eV on a centre and 1 point on a share nine times in ten, but another choice of orbitals often changes a share by 10 to 60% of itself, and typically moves a centre by 0.1 eV, or by 0.3 for an early metal's d and 0.7 for a metal's p."}, "notes": ["Our DFT code projects the states on free atoms' orbitals, made orthogonal by Löwdin's method, and our own script averages over energy, so counts and shares are approximate.", "The remaining notes are on the crystal's structure and ground state.", "r²SCAN can give a metal moments that are too large, or that the real one lacks, and can choose the wrong order."], "caution": "The crystal's structure or ground state is in some doubt; see the notes after the results.", "structure": {"cell": {"a": 3.735, "c": 8.833}, "sites": [["Y", "1a", 0, 0, 0], ["Y", "2h", 0.5, 0.5, 0.2783], ["Mg", "1b", 0, 0, 0.5]], "relaxed_in": "r²SCAN", "starting_structure": "a calculated one from the Alexandria database"}, "values": {"filled_shells": null, "shares_at_the_fermi_level_percent": null}, "ground_state": {"method": "r²SCAN", "program": "our DFT code", "energy_above_hull_meV_per_atom": 31, "magnetic_order": "ferromagnetic"}, "notes_on_the_results": {"notes": ["A run for this analysis departs from the ground state's: a moment differs by 0.27 μB. So one of the two isn't converged, or they are in different states. For that reason its figures, which follow, don't count as the crystal's values. Filled states per atom, of the shells that this analysis covers, with their centre, and in brackets their mean energies around the 10% and the 90% mark: Y 4d, 2.2 electrons at −0.90 eV (−2.29 to −0.17). Energies are from the Fermi level, and states are counted down to −17 eV. A shell may have gaps between its marks, and a little weight in a distant band can pull either one far out. The d shell of Y is wide enough to take in part of its neighbours' states, so its count can be too high.", "A run for this analysis departs from the ground state's: a moment differs by 0.27 μB. So one of the two isn't converged, or they are in different states. For that reason its figures, which follow, don't count as the crystal's values. States at the Fermi level, per eV and per atom of each element: Y 4d 1.022. So the states there are 77% Y 4d and 23% in other orbitals. The d shell of Y is wide enough to take in part of its neighbours' states, so its share can be too high. All the states, of both spins, per eV and atom: 0.990 at the Fermi level. Below it they average 1.266 over 0.3 eV and 1.041 over 1.5 eV, and above it 1.494 and 1.021. Averaged over about 0.1 eV, the curve that gives those means has 1.537 at its own Fermi level, so the figures at the Fermi level depend much on how the states are smeared and sampled. Within 1.5 eV of the Fermi level, and averaged over about 0.1 eV, that density is highest (1.66) at +0.05 eV, and stays above half of that from −0.97 to +0.93 eV. It is lowest (0.65) at +1.15 eV.", "The remaining notes are on the crystal's structure and ground state.", "In its magnetic order, a distortion shifts atoms by up to 0.03 Å, which is averaged out in the structure that is given."]}, "run_times": {"this_property": ["Our DFT code, r²SCAN single point with density of states, 4 runs (8 atoms, 1,296-point k-mesh for the density of states, spin-polarised): from 1.7 min to 4.6 min (both of those: 200 k-points) on 16 vCPUs (AMD EPYC), summing to 14 min."]}}